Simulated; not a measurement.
{"material": "SrZrO₃/CaZrO₃ on LaInO₃(001)", "family": "junctions of perovskite oxides", "design": {"substrate": "LaInO3", "face": "001", "first": "SrZrO3", "second": "CaZrO3"}, "junction": "SrZrO₃/CaZrO₃ on LaInO₃(001)", "structure": "perovskite", "substrate": "LaInO₃", "face": "(001)", "method": {"program": "dft", "version": "0.2.0 for most permittivities and relaxations of superlattices", "settings": "PAW at 520 eV. Each layer is relaxed in r²SCAN as a strained bulk crystal. Its band edges are those of a dielectric-dependent hybrid, which is PBE0 with its share of exact exchange set once to the inverse of the layer's electronic permittivity in r²SCAN. r²SCAN adds the shifts from a finer k-mesh and from spin–orbit coupling. The potentials at the atoms of an r²SCAN superlattice line up the two layers, whose middles are held while the interfaces relax, and the barriers are the mean of its two interfaces'."}, "check_against_measurements": {"summary": "The barrier for holes was compared with five measured junctions (Schafranek et al., 2011; Treske et al., 2015; Baniecki et al., 2017; Kim et al., 2019; Hoffmann et al., 2026), which are too few for a verdict. Two of the five are photoemission values that their authors think 0.3 and 0.4 eV too small, and two more junctions were left out since laboratories disagree. Its mean error was 0.58 eV in a value, more than the measured values' mean size of 0.34 eV, and 0.43 eV in a change between two junctions, which beats predicting no change (0.73 eV) only through one of the five. Two barriers calculated as 1.1 eV were measured as 0.16 and 0.30 eV, and one calculated as −0.54 eV as 0.15 eV. HSE06, which hadn't been chosen beforehand, did better on the same five, with 0.37 eV in a value and 0.16 eV in a change. The barrier for electrons did worse than predicting no change, with a mean error of 1.2 eV on six junctions, whose values were derived from valence offsets and gaps, or from tunnelling fits that their authors call underestimates (Kim et al., 2017 and 2019; Cho et al., 2021). Alloys and the gaps are unchecked.", "properties": {"barrier for holes": {"bar": "missed, with too few cases, an error in a change of 0.43 eV, against a bar of 0.35 and 0.73 for predicting no change, and an error in a value of 0.58 eV, against a bar of 0.17", "least_change_taken_as_resolved": "0.75 eV"}}, "failed": {"barrier for electrons": "an error in a change of 0.83 eV, against a bar of 0.13 and 0.27 for predicting no change"}}, "warnings": "An alloy is one small ordered cell, the interfaces are undoped, and the atoms don't vibrate. Whether a layer could be grown, or would relax its strain, separate or take another structure, is untested. Each bulk layer keeps a centre of inversion, so a ferroelectric is calculated unpolarised. The superlattice's free planes can polarise. In five junctions with a titanate, barring their moves in the plane changed the r²SCAN line-up by up to 0.05 eV. Relaxed in the DFT code's r²SCAN, eleven alloys' lattice constants lay from 0.1% below to 0.8% above the interpolated ones, so an alloy's strains can be out by that much. Two B cations in equal amounts are in rock-salt order, whose gap may be far from a random alloy's. The layers share an AO plane at one interface and a BO₂ plane at the other, and the barriers are the mean of the two. Those planes leave no charge even where the cations' valences differ, so any electron gas is left out.", "definitions": "The barrier for electrons is the second layer's conduction edge less the first's, and that for holes is the first's valence edge less the second's. Of the four methods, the last is the result, and the only one that the check against measurements speaks of. The substrate only sets the lattice in the plane. Strain is positive under tension, against a lattice that in an alloy is interpolated linearly between calculated ones.", "barriers_from_the_first_layer_into_the_second_eV": {"r²SCAN": {"electrons": 0.101, "holes": -0.079}, "HSE06": {"electrons": 0.14, "holes": -0.078}, "dielectric-dependent hybrid": {"electrons": 0.132, "holes": -0.102}, "that hybrid with spin–orbit coupling": {"electrons": 0.133, "holes": -0.106}}, "calculated_alignment": "staggered (type II)", "layers": [{"material": "SrZrO₃", "is_an_ordered_model_of_an_alloy": false, "strains_along_the_cell_vectors_in_the_plane_percent": [0.46, 0.46], "principal_strains_in_the_plane_percent": [0.46, 0.46], "strain_along_the_growth_percent": -0.41, "mean_bonds_A": {"Zr–O": 2.104}, "mean_B_O_B_angles_degrees": {"in the plane": 156.8, "across the plane": 154.9}, "electronic_permittivity_r2scan": 4.25, "share_of_exact_exchange": 0.236, "orbitals_of_the_edges_r2scan": {"valence": {"O 2p": 0.988}, "conduction": {"O 2p": 0.023, "Zr 4d": 0.977}}, "gap_eV": {"r²SCAN": 4.276, "HSE06": 5.295, "dielectric-dependent hybrid": 5.925, "that hybrid with spin–orbit coupling": 5.917}, "structure_before_relaxing_A": {"symbols": ["O", "O", "O", "O", "O", "O", "O", "O", "O", "O", "O", "O", "Zr", "Zr", "Zr", "Zr", "Sr", "Sr", "Sr", "Sr"], "cell": [[5.839, 0.0, 0.0], [0.0, 5.839, 0.0], [0.0, 0.0, 8.197173]], "positions": [[1.313775, 1.605725, -0.204915], [4.233275, 1.313775, 0.204915], [1.605725, 4.525225, -0.204915], [4.525225, 4.233275, 0.204915], [0.291971, 0.0, 2.049293], [2.627529, 2.9195, 2.049293], [1.313775, 1.605725, 4.303501], [4.233275, 1.313775, 3.893672], [1.605725, 4.525225, 4.303501], [4.525225, 4.233275, 3.893672], [-0.291971, 0.0, 6.14788], [3.211471, 2.9195, 6.14788], [0.0, 0.0, 0.0], [2.9195, 2.9195, 0.0], [0.0, 0.0, 4.098586], [2.9195, 2.9195, 4.098586], [2.9195, 0.0, 2.049293], [0.0, 2.9195, 2.049293], [2.9195, 0.0, 6.14788], [0.0, 2.9195, 6.14788]]}, "structure_after_relaxing_A": {"symbols": ["O", "O", "O", "O", "O", "O", "O", "O", "O", "O", "O", "O", "Zr", "Zr", "Zr", "Zr", "Sr", "Sr", "Sr", "Sr"], "cell": [[5.839, 0.0, 0.0], [0.0, 5.839, 0.0], [0.0, 0.0, 8.186658]], "positions": [[1.268059, 1.65278, 7.861401], [4.187559, 1.26672, 0.325257], [1.651441, 4.57228, 7.861401], [4.570941, 4.18622, 0.325257], [0.442168, 0.105908, 2.046664], [2.477332, 3.025408, 2.046664], [1.268059, 1.65278, 4.418586], [4.187559, 1.26672, 3.768072], [1.651441, 4.57228, 4.418586], [4.570941, 4.18622, 3.768072], [5.396832, -0.105908, 6.139993], [3.361668, 2.813592, 6.139993], [0.0, 0.0, 0.0], [2.9195, 2.9195, 0.0], [0.0, -0.0, 4.093329], [2.9195, 2.9195, 4.093329], [2.956305, -0.166973, 2.046664], [-0.036805, 2.752527, 2.046664], [2.882695, 0.166973, 6.139993], [0.036805, 3.086473, 6.139993]]}}, {"material": "CaZrO₃", "is_an_ordered_model_of_an_alloy": false, "strains_along_the_cell_vectors_in_the_plane_percent": [2.96, 2.96], "principal_strains_in_the_plane_percent": [2.96, 2.96], "strain_along_the_growth_percent": -1.64, "mean_bonds_A": {"Zr–O": 2.123}, "mean_B_O_B_angles_degrees": {"in the plane": 149.0, "across the plane": 142.3}, "electronic_permittivity_r2scan": 4.27, "share_of_exact_exchange": 0.234, "orbitals_of_the_edges_r2scan": {"valence": {"O 2p": 0.991, "Zr 4p": 0.008}, "conduction": {"O 2p": 0.025, "Zr 4d": 0.975}}, "gap_eV": {"r²SCAN": 4.298, "HSE06": 5.357, "dielectric-dependent hybrid": 5.955, "that hybrid with spin–orbit coupling": 5.945}, "structure_before_relaxing_A": {"symbols": ["O", "O", "O", "O", "O", "O", "O", "O", "O", "O", "O", "O", "Zr", "Zr", "Zr", "Zr", "Ca", "Ca", "Ca", "Ca"], "cell": [[5.839, 0.0, 0.0], [0.0, 5.839, 0.0], [0.0, 0.0, 7.880741]], "positions": [[1.313775, 1.605725, -0.197019], [4.233275, 1.313775, 0.197019], [1.605725, 4.525225, -0.197019], [4.525225, 4.233275, 0.197019], [0.29195, 0.0, 1.970185], [2.62755, 2.9195, 1.970185], [1.313775, 1.605725, 4.137389], [4.233275, 1.313775, 3.743352], [1.605725, 4.525225, 4.137389], [4.525225, 4.233275, 3.743352], [-0.29195, 0.0, 5.910556], [3.21145, 2.9195, 5.910556], [0.0, 0.0, 0.0], [2.9195, 2.9195, 0.0], [0.0, 0.0, 3.940371], [2.9195, 2.9195, 3.940371], [2.9195, 0.0, 1.970185], [0.0, 2.9195, 1.970185], [2.9195, 0.0, 5.910556], [0.0, 2.9195, 5.910556]]}, "structure_after_relaxing_A": {"symbols": ["O", "O", "O", "O", "O", "O", "O", "O", "O", "O", "O", "O", "Zr", "Zr", "Zr", "Zr", "Ca", "Ca", "Ca", "Ca"], "cell": [[5.839, 0.0, 0.0], [0.0, 5.839, 0.0], [0.0, 0.0, 7.888844]], "positions": [[1.195645, 1.726315, 7.455356], [4.115145, 1.193185, 0.433488], [1.723855, 4.645815, 7.455356], [4.643355, 4.112685, 0.433488], [0.629379, 0.23767, 1.972211], [2.290121, 3.15717, 1.972211], [1.195645, 1.726315, 4.37791], [4.115145, 1.193185, 3.510934], [1.723855, 4.645815, 4.37791], [4.643355, 4.112685, 3.510934], [5.209621, -0.23767, 5.916633], [3.548879, 2.68183, 5.916633], [0.0, 0.0, 0.0], [2.9195, 2.9195, 0.0], [-0.0, 0.0, 3.944422], [2.9195, 2.9195, 3.944422], [2.978643, -0.256697, 1.972211], [-0.059143, 2.662803, 1.972211], [2.860357, 0.256697, 5.916633], [0.059143, 3.176197, 5.916633]]}}], "superlattice": {"thicknesses_A": {"CaZrO₃": 21.7, "SrZrO₃": 26.6}, "atoms_held": [1, 3, 6, 8, 11, 14, 17, 20, 23, 26, 29, 31, 34, 36, 39, 42, 45, 48, 51, 53, 56, 59, 63, 66, 70, 73, 76, 79, 82, 85, 89, 92, 95, 98, 102, 105, 108, 111, 115, 118], "structure_before_relaxing_A": {"symbols": ["O", "O", "O", "O", "O", "O", "O", "O", "O", "O", "O", "O", "O", "O", "O", "O", "O", "O", "O", "O", "O", "O", "O", "O", "O", "O", "O", "O", "O", "O", "O", "O", "O", "Zr", "Zr", "Zr", "Zr", "Zr", "Zr", "Zr", "Zr", "Zr", "Zr", "Zr", "Ca", "Ca", "Ca", "Ca", "Ca", "Ca", "Ca", "Ca", "Ca", "Ca", "Ca", "O", "O", "O", "O", "O", "O", "O", "O", "O", "O", "O", "O", "O", "O", "O", "O", "O", "O", "O", "O", "O", "O", "O", "O", "O", "O", "O", "O", "O", "O", "O", "O", "O", "O", "O", "O", "O", "O", "O", "Zr", "Zr", "Zr", "Zr", "Zr", "Zr", "Zr", "Zr", "Zr", "Zr", "Zr", "Zr", "Zr", "Sr", "Sr", "Sr", "Sr", "Sr", "Sr", "Sr", "Sr", "Sr", "Sr", "Sr", "Sr", "Sr"], "cell": [[5.839, 0.0, 0.0], [0.0, 5.839, 0.0], [0.0, 0.0, 48.30096]], "positions": [[1.195645, 1.726315, 47.867472], [1.195645, 1.726315, 7.455356], [1.195645, 1.726315, 15.3442], [4.115145, 1.193185, 8.322332], [4.115145, 1.193185, 16.211176], [1.723855, 4.645815, 47.867472], [1.723855, 4.645815, 7.455356], [1.723855, 4.645815, 15.3442], [4.643355, 4.112685, 8.322332], [4.643355, 4.112685, 16.211176], [0.629379, 0.23767, 1.972211], [0.629379, 0.23767, 9.861055], [0.629379, 0.23767, 17.749899], [2.290121, 3.15717, 1.972211], [2.290121, 3.15717, 9.861055], [2.290121, 3.15717, 17.749899], [1.195645, 1.726315, 4.37791], [1.195645, 1.726315, 12.266754], [1.195645, 1.726315, 20.155598], [4.115145, 1.193185, 3.510934], [4.115145, 1.193185, 11.399778], [4.115145, 1.193185, 19.288622], [1.723855, 4.645815, 4.37791], [1.723855, 4.645815, 12.266754], [1.723855, 4.645815, 20.155598], [4.643355, 4.112685, 3.510934], [4.643355, 4.112685, 11.399778], [4.643355, 4.112685, 19.288622], [5.209621, 5.60133, 5.916633], [5.209621, 5.60133, 13.805477], [3.548879, 2.68183, 5.916633], [3.548879, 2.68183, 13.805477], [3.548879, 2.68183, 21.694321], [0.0, 0.0, -0.0], [0.0, 0.0, 7.888844], [0.0, 0.0, 15.777688], [2.9195, 2.9195, 7.888844], [2.9195, 2.9195, 15.777688], [0.0, 0.0, 3.944422], [0.0, 0.0, 11.833266], [0.0, 0.0, 19.72211], [2.9195, 2.9195, 3.944422], [2.9195, 2.9195, 11.833266], [2.9195, 2.9195, 19.72211], [2.978643, 5.582303, 1.972211], [2.978643, 5.582303, 9.861055], [2.978643, 5.582303, 17.749899], [5.779857, 2.662803, 1.972211], [5.779857, 2.662803, 9.861055], [5.779857, 2.662803, 17.749899], [2.860357, 0.256697, 5.916633], [2.860357, 0.256697, 13.805477], [0.059143, 3.176197, 5.916633], [0.059143, 3.176197, 13.805477], [0.059143, 3.176197, 21.694321], [1.268059, 1.65278, 23.415729], [1.268059, 1.65278, 31.602387], [1.268059, 1.65278, 39.789045], [4.187559, 1.26672, 24.066243], [4.187559, 1.26672, 32.252901], [4.187559, 1.26672, 40.439559], [4.187559, 1.26672, 0.325257], [1.651441, 4.57228, 23.415729], [1.651441, 4.57228, 31.602387], [1.651441, 4.57228, 39.789045], [4.570941, 4.18622, 24.066243], [4.570941, 4.18622, 32.252901], [4.570941, 4.18622, 40.439559], [4.570941, 4.18622, 0.325257], [0.442168, 0.105908, 25.78765], [0.442168, 0.105908, 33.974308], [0.442168, 0.105908, 42.160966], [2.477332, 3.025408, 25.78765], [2.477332, 3.025408, 33.974308], [2.477332, 3.025408, 42.160966], [1.268059, 1.65278, 28.159572], [1.268059, 1.65278, 36.34623], [1.268059, 1.65278, 44.532888], [4.187559, 1.26672, 27.509058], [4.187559, 1.26672, 35.695716], [4.187559, 1.26672, 43.882374], [1.651441, 4.57228, 28.159572], [1.651441, 4.57228, 36.34623], [1.651441, 4.57228, 44.532888], [4.570941, 4.18622, 27.509058], [4.570941, 4.18622, 35.695716], [4.570941, 4.18622, 43.882374], [5.396832, 5.733092, 21.694321], [5.396832, 5.733092, 29.880979], [5.396832, 5.733092, 38.067637], [5.396832, 5.733092, 46.254295], [3.361668, 2.813592, 29.880979], [3.361668, 2.813592, 38.067637], [3.361668, 2.813592, 46.254295], [0.0, 0.0, 23.740986], [0.0, 0.0, 31.927644], [0.0, 0.0, 40.114302], [2.9195, 2.9195, 23.740986], [2.9195, 2.9195, 31.927644], [2.9195, 2.9195, 40.114302], [2.9195, 2.9195, 0.0], [0.0, 0.0, 27.834315], [0.0, 0.0, 36.020973], [0.0, 0.0, 44.207631], [2.9195, 2.9195, 27.834315], [2.9195, 2.9195, 36.020973], [2.9195, 2.9195, 44.207631], [2.956305, 5.672027, 25.78765], [2.956305, 5.672027, 33.974308], [2.956305, 5.672027, 42.160966], [5.802195, 2.752527, 25.78765], [5.802195, 2.752527, 33.974308], [5.802195, 2.752527, 42.160966], [2.882695, 0.166973, 21.694321], [2.882695, 0.166973, 29.880979], [2.882695, 0.166973, 38.067637], [2.882695, 0.166973, 46.254295], [0.036805, 3.086473, 29.880979], [0.036805, 3.086473, 38.067637], [0.036805, 3.086473, 46.254295]]}, "structure_after_relaxing_A": {"symbols": ["O", "O", "O", "O", "O", "O", "O", "O", "O", "O", "O", "O", "O", "O", "O", "O", "O", "O", "O", "O", "O", "O", "O", "O", "O", "O", "O", "O", "O", "O", "O", "O", "O", "Zr", "Zr", "Zr", "Zr", "Zr", "Zr", "Zr", "Zr", "Zr", "Zr", "Zr", "Ca", "Ca", "Ca", "Ca", "Ca", "Ca", "Ca", "Ca", "Ca", "Ca", "Ca", "O", "O", "O", "O", "O", "O", "O", "O", "O", "O", "O", "O", "O", "O", "O", "O", "O", "O", "O", "O", "O", "O", "O", "O", "O", "O", "O", "O", "O", "O", "O", "O", "O", "O", "O", "O", "O", "O", "O", "Zr", "Zr", "Zr", "Zr", "Zr", "Zr", "Zr", "Zr", "Zr", "Zr", "Zr", "Zr", "Zr", "Sr", "Sr", "Sr", "Sr", "Sr", "Sr", "Sr", "Sr", "Sr", "Sr", "Sr", "Sr", "Sr"], "cell": [[5.839, 0.0, 0.0], [0.0, 5.839, 0.0], [0.0, 0.0, 48.30096]], "positions": [[1.234685, 1.684987, 47.926936], [1.195645, 1.726315, 7.455356], [1.199269, 1.723085, 15.332873], [4.115145, 1.193185, 8.322332], [4.117542, 1.194792, 16.217895], [1.684951, 4.604463, 47.926938], [1.723855, 4.645815, 7.455356], [1.725361, 4.647579, 15.351177], [4.643355, 4.112685, 8.322332], [4.641906, 4.115458, 16.215956], [0.626539, 0.235947, 1.978546], [0.629379, 0.23767, 9.861055], [0.630143, 0.252953, 17.750424], [2.292846, 3.155456, 1.978494], [2.290121, 3.15717, 9.861055], [2.285447, 3.140948, 17.744358], [1.198388, 1.721428, 4.382746], [1.195645, 1.726315, 12.266754], [1.171606, 1.73129, 20.165605], [4.114998, 1.191495, 3.500248], [4.115145, 1.193185, 11.399778], [4.098124, 1.194383, 19.324064], [1.720557, 4.640741, 4.382954], [1.723855, 4.645815, 12.266754], [1.656085, 4.593008, 20.105305], [4.642872, 4.111221, 3.499907], [4.643355, 4.112685, 11.399778], [4.589048, 4.146401, 19.28511], [5.205463, 5.598993, 5.916921], [5.209621, 5.60133, 13.805477], [3.552868, 2.67955, 5.916897], [3.548879, 2.68183, 13.805477], [3.508838, 2.816302, 21.725208], [0.01751, -0.016962, 0.00366], [0.0, 0.0, 7.888844], [0.001562, 0.005695, 15.778272], [2.9195, 2.9195, 7.888844], [2.91883, 2.917027, 15.777299], [-0.001921, 0.001593, 3.945352], [0.0, 0.0, 11.833266], [-0.006724, -0.00389, 19.716882], [2.920585, 2.921134, 3.94545], [2.9195, 2.9195, 11.833266], [2.893949, 2.910401, 19.723522], [2.978141, 5.581398, 1.957895], [2.978643, 5.582303, 9.861055], [2.977777, 5.570102, 17.745266], [5.780492, 2.661926, 1.957802], [5.779857, 2.662803, 9.861055], [5.77008, 2.677474, 17.767684], [2.856706, 0.258068, 5.916554], [2.860357, 0.256697, 13.805477], [0.062811, 3.177614, 5.916485], [0.059143, 3.176197, 13.805477], [0.053556, 3.177558, 21.744847], [1.206057, 1.708453, 23.349084], [1.268059, 1.65278, 31.602387], [1.268037, 1.65453, 39.790491], [4.142944, 1.244468, 24.077884], [4.187559, 1.26672, 32.252901], [4.18744, 1.268404, 40.438748], [4.142433, 1.217709, 0.392808], [1.631494, 4.573443, 23.417055], [1.651441, 4.57228, 31.602387], [1.651506, 4.574031, 39.790484], [4.551638, 4.196436, 24.114403], [4.570941, 4.18622, 32.252901], [4.571114, 4.187898, 40.438732], [4.616255, 4.137175, 0.392726], [0.447633, 0.129821, 25.783913], [0.442168, 0.105908, 33.974308], [0.439741, 0.107745, 42.161658], [2.470467, 3.008134, 25.785878], [2.477332, 3.025408, 33.974308], [2.479831, 3.02728, 42.161661], [1.271209, 1.649732, 28.170333], [1.268059, 1.65278, 36.34623], [1.271978, 1.654797, 44.528205], [4.189605, 1.268686, 27.515314], [4.187559, 1.26672, 35.695716], [4.190516, 1.27506, 43.88079], [1.650005, 4.571577, 28.151059], [1.651441, 4.57228, 36.34623], [1.647695, 4.574313, 44.528212], [4.567275, 4.190538, 27.507373], [4.570941, 4.18622, 35.695716], [4.568149, 4.194534, 43.880836], [5.346566, 5.601418, 21.727718], [5.398304, 5.731878, 29.880416], [5.396832, 5.733092, 38.067637], [5.386505, 5.734061, 46.259824], [3.361089, 2.816988, 29.881047], [3.361668, 2.813592, 38.067637], [3.372109, 2.814498, 46.259836], [-0.020353, 0.017052, 23.742633], [0.0, 0.0, 31.927644], [-0.000481, 0.001974, 40.114622], [2.918213, 2.930612, 23.736685], [2.9195, 2.9195, 31.927644], [2.919984, 2.921478, 40.114615], [2.902163, 2.90253, 0.003658], [0.000637, 0.002424, 27.83364], [0.0, 0.0, 36.020973], [-0.001968, 0.006991, 44.209226], [2.917857, 2.915328, 27.83321], [2.9195, 2.9195, 36.020973], [2.921566, 2.926488, 44.209221], [2.953613, 5.661308, 25.806961], [2.956305, 5.672027, 33.974308], [2.954153, 5.677755, 42.16005], [5.796553, 2.759616, 25.784245], [5.802195, 2.752527, 33.974308], [5.804402, 2.758259, 42.160038], [2.870751, 0.191879, 21.746915], [2.882674, 0.165091, 29.880803], [2.882695, 0.166973, 38.067637], [2.879967, 0.179048, 46.238223], [0.035244, 3.086386, 29.881489], [0.036805, 3.086473, 38.067637], [0.039661, 3.098552, 46.238198]]}}, "run_times": ["r²SCAN relaxation of a strained layer in the DFT code, 4 runs (20 atoms): 24 to 155 s each on 16 vCPUs (AMD EPYC, Intel Xeon).", "r²SCAN bands and permittivity of a strained layer in the DFT code, 2 runs (20 atoms): 70 to 74 s each on 16 vCPUs (AMD EPYC).", "r²SCAN, HSE06, dielectric-dependent hybrid and spin–orbit levels of a strained layer in the DFT code, 2 runs (20 atoms): 118 to 135 s each on 16 vCPUs (AMD EPYC).", "r²SCAN relaxation of the superlattice (120 atoms): 143 s on 16 vCPUs (AMD EPYC)."]}